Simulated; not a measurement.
{"formula": "Sc3MnC3", "space_group": "Cmcm", "property": "magnetic ordering temperature, exchange couplings and magnons", "method": {"name": "r²SCAN linear response, with a classical Monte Carlo", "program": "The DFT code and UppASD 6.0.2"}, "notes": ["The spins are turned slightly, with all the electrons free to relax, and the energy is mapped on E = −Σ J e·e over pairs of unit vectors, so a positive J favours parallel spins.", "The response is on a k-mesh of 512 points, with 152 empty bands and a smearing of 0.1 eV.", "The model leaves out anisotropy, which can hold a collinear order against a small gain.", "The Curie–Weiss temperature is much rougher than an ordering temperature, and can have the wrong sign where couplings compete.", "A coupling's neighbours are the number of such pairs that an atom of its first site has, on average.", "The remaining notes are on the crystal's structure and ground state.", "r²SCAN can give a metal moments that are too large, or that the real one lacks, and can choose the wrong order."], "caution": "Some of these results are doubtful; see the notes after them.", "structure": {"cell": {"a": 8.112, "b": 9.675, "c": 4.7}, "sites": [["Sc", "4c", 0, 0.1085, 0.25], ["Sc", "8g", 0.2191, 0.3806, 0.25], ["Mn", "4c", 0, 0.6924, 0.25], ["C", "4c", 0, 0.8787, 0.25], ["C", "8g", 0.2066, 0.6235, 0.25]], "relaxed_in": "r²SCAN", "starting_structure": "a calculated one, made by putting other elements into a structure from the Materials Project or the Crystallography Open Database and relaxing it with the learned potential PET-OMat"}, "values": {"neel_temperature_K": null, "mean_field_temperature_K": null, "curie_weiss_temperature_K": -48, "model_keeps_the_order": false, "magnon_bandwidth_meV": null, "mean_spins_with_what_they_induce_μB": {"Mn": 1.17}, "chief_couplings": [{"pair": "Mn–Mn", "distance_Å": 4.4, "neighbours": 2, "spins": "opposed", "J_meV": 5.0}, {"pair": "Mn–Mn", "distance_Å": 4.7, "neighbours": 2, "spins": "parallel", "J_meV": 21.9}, {"pair": "Mn–Mn", "distance_Å": 4.82, "neighbours": 4, "spins": "opposed", "J_meV": -6.0}, {"pair": "Mn–Mn", "distance_Å": 6.31, "neighbours": 4, "spins": "parallel", "J_meV": -1.6}, {"pair": "Mn–Mn", "distance_Å": 6.4, "neighbours": 2, "spins": "opposed", "J_meV": -13.9}, {"pair": "Mn–Mn", "distance_Å": 7.87, "neighbours": 8, "spins": "parallel", "J_meV": -0.9}]}, "ground_state": {"method": "r²SCAN", "program": "dft", "energy_above_hull_meV_per_atom": 25, "magnetic_order": "antiferromagnetic"}, "notes_on_the_results": {"notes": ["In this calculation it is a metal.", "All of one atom's couplings add up to: Mn +78.8 meV. In such a sum each counts as positive where it favours this order. The model fades them out between 7 and 14 Å, and each sum is of the faded ones, though the chief couplings are given whole. In the model, parallel spins lie 46 meV per spin above this order, with the structure held.", "Cooled in UppASD, the model ends in a spiral or canted state, 5.9 meV per spin below this order. That gain is 13.0% of the cooled state's energy. In that state the Mn–Mn pairs at 4.40 Å that are opposed in this order have a mean cosine of +0.82, and the Mn–Mn pairs at 4.82 Å that are opposed in this order have a mean cosine of −0.58.", "In a classical Monte Carlo (UppASD) the cooled state orders at 207 K, against 350 K in mean field. Since that state isn't the collinear order that was calculated, neither of its temperatures is given as a value. Couplings from small turns may not hold so far from the calculated order, so they suggest only that turning some spins would lower it. Moments this small change their size as they turn, which the model leaves out, so the temperatures may be wrong by a factor of two or more."]}, "run_times": {"this_property": ["r²SCAN single point (14 atoms, 90 k-points, spin-polarised, light settings): 25 s on 4 vCPUs (AMD EPYC).", "r²SCAN single point with exchange couplings (14 atoms, 512 k-points, spin-polarised): 25 min on 16 vCPUs (AMD EPYC).", "UppASD, classical Heisenberg Monte Carlo temperature scan with the model's ground state (2 spins and 130 couplings per cell, supercells of some thousands of spins): 42 s on 16 vCPUs (AMD EPYC).", "Together these used 6.8 vCPU-hours."]}}